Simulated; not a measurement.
{"material": "A free film of polar orthorhombic (Pca2₁) ZrO2 with (110) faces, 8 layers of cations thick, at +1.5% biaxial strain, bare", "series": ["A free film of polar orthorhombic (Pca2₁) ZrO2 with (110) faces, 8 layers of cations thick, bare. What changes is the strain.", "A free film of a compound in the phase polar orthorhombic (Pca2₁) with (110) faces, 8 layers of cations thick, at +1.5% biaxial strain, bare. What changes is the compound.", "A free film of ZrO2 with faces that come from the fluorite cube's {110}, 8 layers of cations thick, at +1.5% biaxial strain, bare. What changes is the phase and its face."], "method": "Plane-wave PAW DFT in VASP 6.6.1, with static nuclei and a 600 eV cutoff, on a neutral periodic film of Zr16O32 with 14 Å of vacuum and a dipole correction. It was cut from the crystal's r²SCAN+rVV10 structure (indexed on a cell of 5.273, 5.062 and 5.085 Å at 90.0°, 90.0° and 90.0°), with a face of 5.161 × 7.419 Å at 90.0°. Energies are on a 2×1 k-mesh that is shifted off Γ. Levels are on a 2×2 one with Γ, which can miss a band's edge, and so are HSE06's energies, as differences from r²SCAN+rVV10's. One-shot HSE06 is HSE06's energy and levels on r²SCAN+rVV10's orbitals, without self-consistency. There is no vibrational energy, substrate or electrode. The learned potential PET-MAD, with an electrostatic term of ours, relaxed 242 arrangements of a face on 1 cut between the layers of cations, with the inside held, and then 20 whole films. It also relaxed 7 starts made from the forms that like films take at another thickness or strain, in a smaller cell or in a like compound. With steps from PET-MAD, r²SCAN+rVV10 relaxed 1 structure. No larger cell was searched, and no other phase unless this film or a like one fell into it. Every atom was free, with no symmetry. The other functionals' values are single points on that structure and on its crystal's. By our own marks, a film keeps its phase if at most a twentieth of its middle layers' bonds break, as few are new, and as vectors they lie within 0.35 Å of the crystal's on average. A bond that moves by over 1.2 Å counts as broken.", "known_errors": ["r²SCAN+rVV10's bare surface energies, as means over Wulff shapes, against 17 measured on oxides, nearly all by calorimetry on powders: 28% off on average (our mark is 25%), and 7 are too large in size; the changes between them are 79% off (mark 50%), and 37 of 49 go the right way. This missed our marks. The measurements disagree too: monoclinic ZrO2 has 3.45 J/m² by its heat of solution (Radha et al., 2009), and 1.93 by that of adsorbing water (Drazin and Castro, 2015).", "r²SCAN+rVV10's shifts of the outer atoms, against 18 from diffraction on TiO2, Al2O3, MgO and ZnO: 64% off on average (our mark is 40%), and 12 are too large in size; 16 of 18 have the right sign. This missed our marks.", "The crystals' ionisation energies in HSE06, one-shot or self-consistent, against 9 from photoemission on oxides and GaN: 7% off on average (our mark is 10%), and 3 are too large in size; the changes between them are 71% off (mark 50%), and 24 of 27 go the right way. This missed our marks.", "A search with twice the effort, from another seed, found a lower form, by over 0.02 J/m², in 0 of 40 bare films that keep their phase. The largest gain was 0.00 J/m², or 0% of their mean surface energy.", "The records give the forms so found, but a film with no such start may have missed as much.", "In PBEsol, Quantum ESPRESSO's energies for each area differ from VASP's by 1.1% on average, in 82 of our bare films.", "On average over the 319 of our bare ZrO2 films that had both, one-shot HSE06 differs from self-consistent HSE06 by 0.2% in the energy for each area, +0.05 eV (+0.6%) in the ionisation energy and +0.12 eV (+2.4%) in the gap."], "thickness_at_the_crystal's_density_nm": 1.45, "r²SCAN+rVV10_phase": "Of the 78 bonds that its middle has as cut, it has broken 0, and it has made 0 new. As vectors they lie 0.09 Å from the crystal's. The coordination there is 6.7. So it keeps its phase.", "energies": {"about": "The film's energy over that of its crystal under the same strain, for the area of its two faces, so it's their mean.", "surface_energy_J_per_m2": {"r²SCAN+rVV10": 1.806, "r²SCAN": 1.583, "PBEsol": 1.458, "LDA": 1.646, "one-shot HSE06": 1.463, "HSE06": 1.461, "spread_as_percent_of_the_main_value": 19}, "the_compound's_usual_phase": "monoclinic (P2₁/c)", "the_film's_energy_over_that_phase's_crystal_meV_per_cation": {"r²SCAN+rVV10": 593.2, "r²SCAN": 535.2, "PBEsol": 512.4, "LDA": 575.7, "one-shot HSE06": 520.4, "HSE06": 520.0}, "its_own_crystal's_part_of_that_meV_per_cation": {"r²SCAN+rVV10": 53.7, "r²SCAN": 62.4, "PBEsol": 76.8, "LDA": 84.0, "one-shot HSE06": 83.4, "HSE06": 83.5}}, "r²SCAN+rVV10_stress": {"about": "The film's stress beyond its crystal's, as the mean of its two faces. It's positive where a face would shrink, and x is along the cell's first axis.", "surface_stress_N_per_m": {"xx": -2.34, "yy": 0.66, "xy": -0.01}, "the_crystal's_own_GPa": {"xx": 6.09, "yy": 5.66, "xy": 0.03}}, "r²SCAN+rVV10_polarisation": {"cations'_mean_shift_against_the_anions_along_x_y_and_the_normal_A": {"in_the_crystal": [-0.27, 0.0, 0.0], "in_the_film's_middle": [-0.272, 0.0, 0.0]}, "about_that_shift": "The film's is the crystal's, plus the mean change in each middle cation's offset from the centre of the 8 anions that are its nearest in the unstrained crystal.", "that_shift_in_the_middle_along_the_crystal's_as_percent_of_it": 101}, "levels_eV": {"the_top's_vacuum_over_the_bottom's": {"r²SCAN+rVV10": 0.0, "r²SCAN": 0.0, "PBEsol": 0.0, "LDA": 0.0, "HSE06": -0.01}, "about_the_edges": "Against the vacuum beside each face. The film's own edges are its last filled and first empty levels, wherever in the film they lie. The crystal's edges are those of the bulk, placed by the mean potential at the middle layers' cations, so they leave out surface states and confinement.", "the_film's_own_edges": {"r²SCAN+rVV10": {"top": {"ionisation_energy": 5.97, "electron_affinity": 1.9}, "bottom": {"ionisation_energy": 5.97, "electron_affinity": 1.91}, "gap": 4.07}, "one-shot HSE06": {"top": {"ionisation_energy": 6.71, "electron_affinity": 1.45}, "bottom": {"ionisation_energy": 6.72, "electron_affinity": 1.46}, "gap": 5.26}, "HSE06": {"top": {"ionisation_energy": 6.64, "electron_affinity": 1.49}, "bottom": {"ionisation_energy": 6.65, "electron_affinity": 1.5}, "gap": 5.15}}, "the_crystal's_edges": {"r²SCAN+rVV10": {"top": {"ionisation_energy": 6.1, "electron_affinity": 1.78}, "bottom": {"ionisation_energy": 6.11, "electron_affinity": 1.78}, "gap": 4.33}, "one-shot HSE06": {"top": {"ionisation_energy": 6.85, "electron_affinity": 1.29}, "bottom": {"ionisation_energy": 6.86, "electron_affinity": 1.3}, "gap": 5.55}, "HSE06": {"top": {"ionisation_energy": 6.77, "electron_affinity": 1.32}, "bottom": {"ionisation_energy": 6.77, "electron_affinity": 1.33}, "gap": 5.45}}}, "r²SCAN+rVV10_structure": {"about": "Coordinations are Hoppe's effective ones, with their weighted bond lengths. An anion's charge is Bader's, with its hydrogens'. A face's anions are those down to 1.2 Å under its outer layer of cations.", "space_group_within_0.05_A": "P2_1", "its_cut_leaves_two_like_faces": true, "the_crystal": {"coordination": 6.7, "bond_A": 2.157, "bader_charge_e": 2.68, "anions": ["4 O on 3 cations at 2.13 Å, -1.33 e", "4 O on 4 cations at 2.21 Å, -1.35 e"]}, "layers_of_cations_from_the_top": {"coordination": [5.1, 6.5, 6.8, 6.7, 6.7, 6.8, 6.5, 5.1], "bond_A": [2.079, 2.152, 2.152, 2.158, 2.158, 2.153, 2.152, 2.079], "bader_charge_e": [2.59, 2.67, 2.68, 2.68, 2.68, 2.68, 2.67, 2.59]}, "spacings_between_them_A": [1.276, 2.224, 1.466, 2.127, 1.466, 2.224, 1.275], "their_changes_from_the_crystal's_percent": [-18.9, 8.8, -6.8, 4.0, -6.8, 8.8, -18.9], "each_face's_anions_and_any_foreign_ones_inside": {"top": ["1 O on 2 cations at 2.01 Å, -1.25 e", "4 O on 3 cations at 2.14 Å, -1.32 e"], "bottom": ["1 O on 2 cations at 2.01 Å, -1.25 e", "4 O on 3 cations at 2.14 Å, -1.32 e"]}, "cell_A": [[5.161, 0.0, 0.0], [0.0, 7.419, 0.0], [0.0, 0.0, 27.0]], "fractional_positions": {"O": "0.5162 0.5322 0.7403; 0.0718 0.1329 0.7397; 0.9925 0.5144 0.7323; 0.5839 0.0082 0.7206; 0.1016 0.8033 0.6918; 0.4995 0.2998 0.6640; 0.5970 0.6965 0.6587; 0.9978 0.2885 0.6585; 0.5025 0.0095 0.6087; 0.1066 0.6103 0.6075; 0.9992 0.9910 0.6028; 0.6090 0.4914 0.5762; 0.1091 0.2842 0.5580; 0.5014 0.7858 0.5302; 0.6049 0.1655 0.5263; 0.0030 0.7647 0.5255; 0.5033 0.4886 0.4744; 0.1052 0.0876 0.4736; 0.0016 0.4674 0.4697; 0.6097 0.9689 0.4419; 0.1092 0.7618 0.4237; 0.4995 0.2622 0.3971; 0.6070 0.6429 0.3924; 0.0027 0.2437 0.3913; 0.4985 0.9650 0.3414; 0.0976 0.5563 0.3412; 0.0003 0.9534 0.3359; 0.6025 0.4498 0.3081; 0.0841 0.2448 0.2792; 0.4932 0.7386 0.2676; 0.5723 0.1204 0.2602; 0.0168 0.7208 0.2597", "Zr": "0.7470 0.7473 0.7238; 0.7691 0.2862 0.7227; 0.2542 0.5311 0.6761; 0.2480 0.0539 0.6759; 0.7455 0.2415 0.5965; 0.7562 0.7654 0.5908; 0.2527 0.0145 0.5415; 0.2500 0.5302 0.5372; 0.7503 0.7229 0.4627; 0.7529 0.2384 0.4585; 0.2568 0.4881 0.4091; 0.2458 0.0118 0.4034; 0.7488 0.1993 0.3241; 0.7549 0.7221 0.3237; 0.2701 0.9671 0.2772; 0.2477 0.5054 0.2761"}}, "run_times": ["a crystal's r²SCAN+rVV10 relaxation in VASP, with steps from PET-MAD, 3 runs (12 atoms): 274 to 1,361 s each on 16 vCPUs (AMD EPYC, Intel Xeon).", "a search of the faces with the learned potential PET-MAD, 2 runs (48 atoms): 194 to 284 s each on 16 vCPUs (AMD EPYC).", "a film's r²SCAN+rVV10 relaxation in VASP, with steps from PET-MAD (48 atoms): 360 s on 16 vCPUs (AMD EPYC).", "relaxations with the learned potential PET-MAD, 3 runs (48 atoms): 47 to 96 s each on 8 vCPUs (AMD EPYC).", "a film's single points in VASP, in r²SCAN+rVV10, r²SCAN, PBEsol and the LDA, with Bader's charges by critic2 (48 atoms): 610 s on 16 vCPUs (AMD EPYC).", "a film's one-shot HSE06 single point in VASP, after one in r²SCAN+rVV10 (48 atoms): 702 s on 16 vCPUs (AMD EPYC).", "a film's HSE06 single point in VASP, after one in r²SCAN+rVV10 (48 atoms): 3,830 s on 32 vCPUs (Intel Xeon).", "a crystal's single points in VASP, in r²SCAN+rVV10, r²SCAN, PBEsol and the LDA, with Bader's charges by critic2, 2 runs (12 atoms): 159 to 223 s each on 8 vCPUs (AMD EPYC).", "a crystal's one-shot HSE06 single point in VASP, after one in r²SCAN+rVV10, 4 runs (12 atoms): 138 to 278 s each on 8 vCPUs (AMD EPYC, Intel Xeon).", "a crystal's HSE06 single point in VASP, after one in r²SCAN+rVV10, 4 runs (12 atoms): 888 to 1,197 s each on 32 vCPUs (AMD EPYC).", "a crystal's single points in VASP, in r²SCAN+rVV10, r²SCAN, PBEsol and the LDA, with Bader's charges by critic2, 2 runs (12 atoms): 179 to 240 s each on 16 vCPUs (AMD EPYC)."]}